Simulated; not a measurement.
{"formula": "La2Y3Mg2", "space_group": "Cmmm", "property": "relaxed structure and formation energy", "method": {"name": "r²SCAN", "program": "dft", "known_error": "On alloys and other crystals with few anions or none in our tests, it missed measured formation enthalpies by 0.05 eV per atom and volumes by 1.5% on average. Its competing phases and elements may have used any of our builds. Put on one zero, their energies agreed within 0.13 meV per atom in nine of ten, but about one magnetic run in fifty ended in another state."}, "notes": ["A learned potential took the relaxation's first steps, and DFT finished it. No distortion of lower symmetry was looked for, except any that an order of spins or orbitals brings, so the crystal may be unstable against one.", "The hull is built from a list of measured and predicted phases of these elements, in the same method. Most of those were relaxed by a learned potential and then loosely by DFT, which in a few left the potential's cell as it was.", "In our tests the cohesive energies of 22 transition metals missed by 0.4 eV per atom on average, and a compound carries its elements' errors in proportion.", "The states at the Fermi level are averaged over about 0.1 eV.", "A label such as Y1 counts that element's sites, in the structure's order.", "The formation energy is relative to double hcp La, hcp Y (ferromagnetic in r²SCAN, unlike the real metal; the moments lower that metal by about 40 meV per Y atom) and hcp Mg.", "Our list of phases has no other structure of this formula, so none was compared.", "r²SCAN can give a metal moments that are too large, or that the real one lacks, and can choose the wrong order."], "values": {"formation_energy_eV_per_atom": -0.007, "energy_above_hull_meV_per_atom": 64, "cohesive_energy_eV_per_atom": 3.39, "band_gap_eV": 0.0, "states_at_fermi_level_per_eV_per_atom": 0.95, "unenhanced_sommerfeld_coefficient_mJ_per_K2_per_mol_of_atoms": 2.24, "density_g_per_cm3": 4.45, "volume_Å3_per_atom": 31.64, "magnetic_order": "antiferromagnetic", "kind_of_order_is_decided_in_this_method": true, "net_moment_μB_per_formula_unit": 0.0, "dimensions_of_bonding": 3, "is_polar": false, "nearest_neighbours_Å": {"La–La": 3.24, "Y–Mg": 3.26, "Y–Y": 3.56}, "neighbours": {"La": "6 La (2 at 3.24, 2 at 3.81 and 2 at 3.85 Å) and 4 Mg at 3.44 Å", "Y1": "12 Y (8 at 3.56, 2 at 3.81 and 2 at 3.85 Å)", "Y2": "4 Mg at 3.26 Å and 8 Y (4 at 3.56, 2 at 3.81 and 2 at 3.85 Å)", "Mg": "4 Y at 3.26 Å and 4 La at 3.44 Å"}, "shortest_distances_of_other_pairs_Å": {"Mg–Mg": 3.81, "La–Y": 3.93}, "lowest_mixture_of_other_formulas": [{"formula": "LaMg", "space_group": "Pm-3m", "share_of_atoms": 0.571, "formation_energy_eV_per_atom": -0.125, "structure_is_from": "the Materials Project"}, {"formula": "Y", "share_of_atoms": 0.429}], "energy_above_that_mixture_meV_per_atom": 64}, "structure": {"cell": {"a": 3.846, "b": 30.233, "c": 3.81}, "sites": [["La", "4i", 0, 0.2069, 0], ["Y", "2c", 0.5, 0, 0.5], ["Y", "4i", 0, 0.0767, 0], ["Mg", "4j", 0, 0.3633, 0.5]], "relaxed_in": "r²SCAN", "before_relaxation": {"source": "a calculated one from the Alexandria database", "space_group": "Cmmm", "cell": {"a": 3.796, "b": 30.984, "c": 3.726}, "sites": [["La", "4i", 0, 0.2062, 0], ["Y", "2c", 0.5, 0, 0.5], ["Y", "4i", 0, 0.0768, 0], ["Mg", "4j", 0, 0.363, 0.5]]}}, "run_times": {"relaxation_and_ground_state": ["The learned potential PET-MAD, first guess at the structure, which DFT may not use (7 atoms): 11 s on 4 vCPUs (AMD EPYC).", "r²SCAN single point, 6 runs (7 atoms): from 11 s (192 k-points, light settings) to 41 s (240 k-points, spin-polarised, light settings) on 4 vCPUs (AMD EPYC), summing to 3.1 min.", "r²SCAN single point, 14 runs (spin-polarised): from 12 s (7 atoms, 432 k-points, light settings) to 3.0 min (28 atoms, 108 k-points, light settings) on 16 vCPUs (AMD EPYC), summing to 9.1 min.", "r²SCAN relaxation, 3 runs (7 atoms, spin-polarised): from 20 s (192 k-points, 5 steps) to 29 s (192 k-points, 6 steps) on 16 vCPUs (AMD EPYC), summing to 78 s.", "r²SCAN single point with band energies (7 atoms, 400 k-points, bands at 206 k-points, spin-polarised): 39 s on 16 vCPUs (AMD EPYC).", "Together these used 3.2 vCPU-hours."]}}